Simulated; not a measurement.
{"formula": "Hf4NiSi", "space_group": "I422", "property": "plasma frequency and Fermi velocity", "method": {"name": "r²SCAN", "program": "The DFT code and BoltzTraP2 26.3.1", "known_error": "In our tests on 28 metals, its plasma frequencies missed the measured ones by 13% in the median and were mostly too high, most of all in the magnets Fe and FeSn, at 1.7 and 2.6 times the measured."}, "notes": ["BoltzTraP2 interpolated the bands from 196 irreducible k-points. The sums over the Fermi surface are at 300 K, without spin–orbit coupling. The plasma frequency is Drude's, unscreened. All electrons are taken to have one mean free path λ, which isn't calculated. Correlations that make electrons heavier are left out."], "caution": "The crystal's structure or ground state is in some doubt; see the notes after the results.", "values": {"plasma_frequency_eV": 2.98, "rms_fermi_velocity_1e5_m_per_s": 2.58, "resistivity_times_mean_free_path_1e-16_ohm_m2": 15.8, "lowest_plasma_frequency_eV": 2.66, "highest_plasma_frequency_eV": 3.54, "resistivity_times_mean_free_path_along_best_axis_1e-16_ohm_m2": 13.3, "resistivity_times_mean_free_path_along_worst_axis_1e-16_ohm_m2": 17.5}, "structure": {"cell": {"a": 6.413, "c": 5.326}, "sites": [["Hf", "8j", 0.1613, 0.6613, 0.25], ["Ni", "2a", 0, 0, 0], ["Si", "2b", 0, 0, 0.5]], "relaxed_in": "r²SCAN", "starting_structure": "a calculated one from the Alexandria database"}, "ground_state": {"method": "r²SCAN", "program": "dft", "energy_above_hull_meV_per_atom": 54, "magnetic_order": "none"}, "notes_on_the_results": {"notes": ["The plasma frequency is 2.66 eV in the ab plane and 3.54 along c, with a root mean square of 2.98. On their own k-mesh, these sums have 0.93 states per eV and atom at the Fermi level.", "The resistivity times λ is 17.5 × 10⁻¹⁶ Ω m² in the ab plane and 13.3 along c, with a harmonic mean of 15.8.", "The remaining notes are on the crystal's structure and ground state.", "Another structure of this formula, one from Alexandria in space group P4/mcc, lies 14 meV per atom below the crystal."]}, "run_times": {"this_property": ["r²SCAN single point with band energies, 3 runs (6 atoms, 360 k-points): from 22 s (bands at 75 k-points) to 40 s (bands at 320 k-points) on 4 vCPUs, summing to 85 s.", "BoltzTraP2, band interpolation and Boltzmann transport, 2 runs (6 atoms, 5 bands): 3 s (75 irreducible k-points) and 4 s (196 irreducible k-points) on 4 vCPUs (Intel Xeon).", "Together these used 6.1 vCPU-minutes."]}}